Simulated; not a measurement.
{"series": "added X (11.9 per nm², or 1 for each (1×1) cell of the unreconstructed face), on bare VN(100)", "what_changes": "the halogen X", "about": "These values are gathered from the members' own records, and the series may have further members that aren't given here. A pair of members is compared in the methods that have both. The methods disagree on it if two put it in opposite orders, each by more than any stated margin, and it's otherwise too close to tell if one is within that margin. Signs are counted likewise. A percentage is null where the mean size is within the margin. Agreement between methods doesn't show that they're right.", "quantities": [{"quantity": "the mean energy of 1/2 X₂(g) → X(surface), in eV", "methods_and_checks": ["r²SCAN+rVV10, on the lowest structures that a search on learned potentials and DFT's relaxations found. A mean or a change counts from the starting surface. RPBE and rev-vdW-DF2 are single points on the r²SCAN+rVV10 structures and lattice, and of those only rev-vdW-DF2 has dispersion. The cell keeps the untreated lattice, so a modified layer can be strained. Energies have no zero-point, thermal or spin–orbit terms, and none is a barrier. These values haven't been checked against measurements."], "members": [{"member": "F", "note": "Back bonds broken in the cell: 8. Added atoms that lie beneath a neighbour: 0. Atoms other than H, N, O, S and halogens that lie over 1.2 Å from the starting places that they best match: 2 V (up to 5.1 Å; 1 lifted by over 1.5 Å, and at most 2.2). New bonds among the surface's own atoms: 1 V–N. Its own record lists a doubt.", "r²SCAN+rVV10": -3.8, "RPBE": -3.21, "rev-vdW-DF2": -3.43}, {"member": "Cl", "note": "Back bonds broken in the cell: 13. Added atoms that lie beneath a neighbour: 1. Atoms other than H, N, O, S and halogens that lie over 1.2 Å from the starting places that they best match: 2 V (up to 5.0 Å; 2 lifted by over 1.5 Å, and at most 3.8). New bonds among the surface's own atoms: 3 V–N. Its own record lists a doubt.", "r²SCAN+rVV10": -1.69, "RPBE": -1.11, "rev-vdW-DF2": -1.38}, {"member": "Br", "note": "Back bonds broken in the cell: 14. Added atoms that lie beneath a neighbour: 1. Atoms other than H, N, O, S and halogens that lie over 1.2 Å from the starting places that they best match: 2 V (up to 5.2 Å; 2 lifted by over 1.5 Å, and at most 4.0). New bonds among the surface's own atoms: 4 V–N. Its own record lists a doubt.", "r²SCAN+rVV10": -1.25, "RPBE": -0.64, "rev-vdW-DF2": -0.97}, {"member": "I", "note": "Back bonds broken in the cell: 10. Added atoms that lie beneath a neighbour: 4. Atoms other than H, N, O, S and halogens that lie over 1.2 Å from the starting places that they best match: 2 V (up to 5.3 Å; 2 lifted by over 1.5 Å, and at most 4.5). Its own record lists a doubt.", "r²SCAN+rVV10": -0.73, "RPBE": -0.19, "rev-vdW-DF2": -0.47}], "agreement": {"margin": 0.03, "all methods": {"on_each_member's_sign": {"agree": 4, "disagree": 0}, "on_each_pair's_order": {"agree": 6, "disagree": 0}}, "RPBE against r²SCAN+rVV10": {"on_each_member's_sign": {"agree": 4, "disagree": 0}, "on_each_pair's_order": {"agree": 6, "disagree": 0}, "mean_difference": 0.58, "mean_absolute_difference_as_percent_of_the_mean_size": 31.1, "mean_absolute_difference_in_changes_between_members_as_percent_of_their_mean_size": 2.3}, "rev-vdW-DF2 against r²SCAN+rVV10": {"on_each_member's_sign": {"agree": 4, "disagree": 0}, "on_each_pair's_order": {"agree": 6, "disagree": 0}, "mean_difference": 0.305, "mean_absolute_difference_as_percent_of_the_mean_size": 16.3, "mean_absolute_difference_in_changes_between_members_as_percent_of_their_mean_size": 3.7}}}, {"quantity": "the change of the work function, in eV", "methods_and_checks": ["r²SCAN+rVV10, on the lowest structures that a search on learned potentials and DFT's relaxations found. A mean or a change counts from the starting surface. RPBE and rev-vdW-DF2 are single points on the r²SCAN+rVV10 structures and lattice, and of those only rev-vdW-DF2 has dispersion. The cell keeps the untreated lattice, so a modified layer can be strained. Energies have no zero-point, thermal or spin–orbit terms, and none is a barrier. These values haven't been checked against measurements. A rebuilt layer's shift of levels depends on the structure that its search ended in, which all the methods share. In 76 such layers a second search moved it by a mean 22% (0.24 eV) in r²SCAN+rVV10, and by up to 2 eV, with a change of sign. It moved 78 plain overlayers' shifts by a mean 4%, and seven of those by 0.05 to 0.5 eV."], "members": [{"member": "F", "note": "Its own record lists a doubt.", "r²SCAN+rVV10": 3.13, "RPBE": 2.83, "rev-vdW-DF2": 2.64}, {"member": "Cl", "note": "Its own record lists a doubt.", "r²SCAN+rVV10": 2.86, "RPBE": 2.46, "rev-vdW-DF2": 2.09}, {"member": "Br", "note": "Its own record lists a doubt.", "r²SCAN+rVV10": 2.68, "RPBE": 2.2, "rev-vdW-DF2": 1.84}, {"member": "I", "note": "Its own record lists a doubt.", "r²SCAN+rVV10": 2.22, "RPBE": 1.91, "rev-vdW-DF2": 1.58}], "agreement": {"margin": 0.03, "all methods": {"on_each_member's_sign": {"agree": 4, "disagree": 0}, "on_each_pair's_order": {"agree": 6, "disagree": 0}}, "RPBE against r²SCAN+rVV10": {"on_each_member's_sign": {"agree": 4, "disagree": 0}, "on_each_pair's_order": {"agree": 6, "disagree": 0}, "mean_difference": -0.372, "mean_absolute_difference_as_percent_of_the_mean_size": 13.7, "mean_absolute_difference_in_changes_between_members_as_percent_of_their_mean_size": 21.6}, "rev-vdW-DF2 against r²SCAN+rVV10": {"on_each_member's_sign": {"agree": 4, "disagree": 0}, "on_each_pair's_order": {"agree": 6, "disagree": 0}, "mean_difference": -0.685, "mean_absolute_difference_as_percent_of_the_mean_size": 25.2, "mean_absolute_difference_in_changes_between_members_as_percent_of_their_mean_size": 40.5}}}, {"quantity": "the energy to take off VX₂(g), in eV", "methods_and_checks": ["r²SCAN+rVV10. Each value is one local removal from the lowest structure that a search found, with ligands from within 5 Å. What stays behind was only relaxed, so a value is an upper bound, and can jump by several eV between members with the atom that was within reach and how well its hole heals. All the methods share those structures, so their agreement doesn't make such a jump a trend in etching. None has been checked against a measurement. RPBE and rev-vdW-DF2 are single points on the r²SCAN+rVV10 structures and lattice, and of those only rev-vdW-DF2 has dispersion. The cell keeps the untreated lattice, so a modified layer can be strained. Energies have no zero-point, thermal or spin–orbit terms, and none is a barrier."], "members": [{"member": "F", "note": "Bonds cut: 2 V–N. It had 2 of its 2 ligands already. Its own record lists a doubt.", "r²SCAN+rVV10": 4.58, "RPBE": 3.18, "rev-vdW-DF2": 4.51}, {"member": "Cl", "note": "Bonds cut: 1 V–N and 2 V–Cl. It had 2 of its 2 ligands already. Its own record lists a doubt.", "r²SCAN+rVV10": 4.04, "RPBE": 2.87, "rev-vdW-DF2": 4.1}, {"member": "Br", "note": "Bonds cut: 1 V–N and 2 V–Br. It had 2 of its 2 ligands already. With the rest in its lowest known form it would be 3.30 eV in r²SCAN+rVV10, by a run with a doubt. Its own record lists a doubt.", "r²SCAN+rVV10": 3.75, "RPBE": 2.64, "rev-vdW-DF2": 4.11}], "agreement": {"margin": 0.03, "all methods": {"on_each_member's_sign": {"agree": 3, "disagree": 0}, "on_each_pair's_order": {"agree": 2, "disagree": 0, "too_close_to_tell": 1}}, "RPBE against r²SCAN+rVV10": {"on_each_member's_sign": {"agree": 3, "disagree": 0}, "on_each_pair's_order": {"agree": 3, "disagree": 0}, "mean_difference": -1.23, "mean_absolute_difference_as_percent_of_the_mean_size": 29.7, "mean_absolute_difference_in_changes_between_members_as_percent_of_their_mean_size": 34.9}, "rev-vdW-DF2 against r²SCAN+rVV10": {"on_each_member's_sign": {"agree": 3, "disagree": 0}, "on_each_pair's_order": {"agree": 2, "disagree": 0, "too_close_to_tell": 1}, "mean_difference": 0.117, "mean_absolute_difference_as_percent_of_the_mean_size": 4.0, "mean_absolute_difference_in_changes_between_members_as_percent_of_their_mean_size": 51.8}}}, {"quantity": "the energy to take off VX₄(g), in eV", "methods_and_checks": ["r²SCAN+rVV10. Each value is one local removal from the lowest structure that a search found, with ligands from within 5 Å. What stays behind was only relaxed, so a value is an upper bound, and can jump by several eV between members with the atom that was within reach and how well its hole heals. All the methods share those structures, so their agreement doesn't make such a jump a trend in etching. None has been checked against a measurement. RPBE and rev-vdW-DF2 are single points on the r²SCAN+rVV10 structures and lattice, and of those only rev-vdW-DF2 has dispersion. The cell keeps the untreated lattice, so a modified layer can be strained. Energies have no zero-point, thermal or spin–orbit terms, and none is a barrier."], "members": [{"member": "Cl", "note": "Bonds cut: 2 V–Cl and 1 V–N. It had 4 of its 4 ligands already. Its own record lists a doubt.", "r²SCAN+rVV10": 2.02, "RPBE": -0.11, "rev-vdW-DF2": 1.21}, {"member": "Br", "note": "Bonds cut: 2 V–Br and 1 V–N. It had 4 of its 4 ligands already. With the rest in its lowest known form it would be 1.17 eV in r²SCAN+rVV10, by a run with a doubt. Its own record lists a doubt.", "r²SCAN+rVV10": 1.49, "RPBE": -0.99, "rev-vdW-DF2": 0.59}, {"member": "I", "note": "Bonds cut: 5 V–I. It had 4 of its 4 ligands, but by the net change it left 1 of those behind, and took 1 from other atoms. With the rest in its lowest known form it would be 0.33 eV in r²SCAN+rVV10, by a run with a doubt. Its own record lists a doubt.", "r²SCAN+rVV10": 1.71, "RPBE": -0.67, "rev-vdW-DF2": 1.25}], "agreement": {"margin": 0.03, "all methods": {"on_each_member's_sign": {"agree": 0, "disagree": 3}, "on_each_pair's_order": {"agree": 2, "disagree": 1}}, "RPBE against r²SCAN+rVV10": {"on_each_member's_sign": {"agree": 0, "disagree": 3}, "on_each_pair's_order": {"agree": 3, "disagree": 0}, "mean_difference": -2.33, "mean_absolute_difference_as_percent_of_the_mean_size": 133.9, "mean_absolute_difference_in_changes_between_members_as_percent_of_their_mean_size": 66.0}, "rev-vdW-DF2 against r²SCAN+rVV10": {"on_each_member's_sign": {"agree": 3, "disagree": 0}, "on_each_pair's_order": {"agree": 2, "disagree": 1}, "mean_difference": -0.723, "mean_absolute_difference_as_percent_of_the_mean_size": 41.6, "mean_absolute_difference_in_changes_between_members_as_percent_of_their_mean_size": 83.0}}}]}